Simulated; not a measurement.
{"formula": "Fr2PdH6", "space_group": "Fm-3m", "property": "spin–orbit splittings at the band edges", "method": {"name": "r²SCAN with spin–orbit coupling", "program": "dft", "known_error": "In our tests on 11 semiconductors with no atom heavier than tellurium, r²SCAN's split-off energies were typically 5% under the measured ones (in Carrier and Wei, arXiv:cond-mat/0403409), while its gaps are usually too narrow, and its spin splittings have had only one test against measurement (Sakano et al., arXiv:1205.3005)."}, "notes": ["The bands, and so the gap, were made self-consistent with spin–orbit coupling, with no atom moved.", "The crystal has an inversion, which with time reversal keeps every level twofold, so no band's spins are split.", "The remaining notes are on the crystal's structure and ground state.", "Nearly all the compounds of Fr from which the hull is built are copies of like elements' compounds, so a missing competing phase is likelier than usual.", "The gap in r²SCAN is typically 20 to 30% too narrow, by our tests."], "values": {"r²SCAN_gap_without_the_coupling_eV": 3.76, "r²SCAN_gap_with_the_coupling_eV": 3.67, "valence_top_at": "X", "conduction_bottom_at": "X", "valence_spin_splitting_meV": 0, "valence_spin_splitting_coefficient_α_eV_Å": 0, "conduction_spin_splitting_meV": 0, "conduction_spin_splitting_coefficient_α_eV_Å": 0}, "structure": {"cell": {"a": 9.179}, "sites": [["Fr", "8c", 0.25, 0.25, 0.25], ["Pd", "4a", 0, 0, 0], ["H", "24e", 0.1776, 0, 0]], "relaxed_in": "r²SCAN", "starting_structure": "a guess, made by putting other elements into another crystal's structure, with its cell estimated from like compounds, by learned potentials and a fit to DFT's volumes"}, "ground_state": {"method": "r²SCAN", "program": "dft", "energy_above_hull_meV_per_atom": 0, "magnetic_order": "none"}, "notes_on_the_results": {"notes": ["Without the coupling, neither edge is a threefold level that lies clear of the other bands, so no split-off energy is given."]}, "run_times": {"this_property": ["r²SCAN+SOC single point with band energies (9 atoms, 4×4×4 k-mesh, with a search for the band edges over many further k-points): 24 s on 16 vCPUs (Intel Xeon)."]}}